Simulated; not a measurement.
{"formula": "Ba2BiIr3O12", "space_group": "C2/m", "property": "altermagnetism and spin splitting", "method": {"name": "r²SCAN", "program": "dft", "known_error": "Its classing of a given order agreed with a second analysis for all 137 antiferromagnets in our tests, so it is as sure as the calculated order and structure."}, "notes": ["These values belong to the calculated collinear order, which may well not be the real one, and another order would have others.", "The values leave out spin–orbit coupling.", "The remaining notes are on the crystal's structure and ground state.", "Without a U, r²SCAN can turn an insulating oxide or halide with moments into a metal.", "The magnetic orders were compared without spin–orbit coupling, which is strong on Ir, and can change which is lowest.", "r²SCAN can give a metal moments that are too large, or that the real one lacks, and can choose the wrong order."], "caution": "The crystal's structure or ground state is in some doubt; see the notes after the results.", "structure": {"cell": {"a": 12.221, "b": 6.993, "c": 7.278, "beta": 125.68}, "sites": [["Ba", "4i", 0.3984, 0, 0.6557], ["Bi", "2a", 0, 0, 0], ["Ir", "2c", 0, 0, 0.5], ["Ir", "4e", 0.25, 0.25, 0], ["O", "4i", 0.1012, 0, 0.3664], ["O", "4i", 0.2228, 0, 0.077], ["O", "8j", 0.1091, 0.3051, 0.0277], ["O", "8j", 0.1167, 0.2142, 0.6792]], "relaxed_in": "r²SCAN", "starting_structure": "a calculated one from the Alexandria database"}, "values": {"is_altermagnet": false, "largest_spin_moment_within_a_sphere_μB": 0.72}, "ground_state": {"method": "r²SCAN", "program": "dft", "energy_above_hull_meV_per_atom": 39, "magnetic_order": "antiferromagnetic"}, "notes_on_the_results": {"notes": ["In the calculated order, spins are parallel out to 3.50 Å, and opposed in all of the Ir1–Ir2 pairs at 3.56 Å. An element's sites are numbered as they come in the structure. The real crystal's pattern can be another.", "It isn't an altermagnet, since a translation takes one spin's atoms to the other's, which makes the two spins' bands the same at every k-point. None of the orders that were searched is one.", "The remaining notes are on the crystal's structure and ground state.", "The crystal's relaxation began in space group R-3m with 18 atoms in the primitive cell, and didn't keep that symmetry.", "Against the structure on which the magnetic orders were first compared, the lowest one's relaxation strains the crystal by up to 2.6% and shifts atoms by up to 0.80 Å."]}}